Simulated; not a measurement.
{"what": "the Si 2p, O 1s and As 3d XPS lines at a defect", "defect": "a dangling bond on In, backed by two As and one O", "passivant": "Si in place of the In", "place": "0.2 Å into the InAs from interface 1, the upper cation-terminated (001) face of InAs under HfO₂", "stack": "HfO₂ on In-terminated InAs(001)", "model": "The clean cell has 227 atoms and is 12.2 × 12.2 Å in the plane. It repeats 16 Å of InAs and 12 Å of amorphous HfO₂, with no vacuum. The cell is a periodic stack of 16 Å of InAs(001), at its own r²SCAN lattice in the plane, and 12 Å of amorphous HfO₂, of about 9.9 g/cm³. The channel's two faces have 35 In–O and 2 In–H bonds. The film has just enough oxygen to close every shell. The learned potentials NEP89 and PET-MAD melted the film and cooled it over about 160 ps, with restraints that kept the faces' chosen bonds, the layers and a small dipole, and kept it from crystallising. It was chosen from several such quenches for a clean gap and a weak field in the channel, in r²SCAN. r²SCAN made and undid 24 defects in it, to let it settle, and relaxed its atoms and its period. A real interface has many local structures, and this is only one model.", "method": "XPS binding energies by ΔSCF in VASP 6.6.1, with plane waves to 420 eV and PAW potentials, in the screened hybrid HSE06, the meta-GGA r²SCAN and the GGA PBEsol, each self-consistent. A binding energy is the total energy with one core electron taken from one atom, less the ground state's, with the atoms held. The valence electrons relax about the hole. The hole is spherical and has no spin, and the other core electrons are frozen, so there are no multiplets, spin–orbit splittings, satellites or widths. The structures were relaxed beforehand in our DFT code's HSE06. The runs have the one k-point (¼, ¼, ¼). The electron leaves the cell, and the hole's periodic images are removed by this study's own solution of Komsa and Pasquarello's model, with the layers' calculated optical permittivities. That leaves a lone hole at its nearest interface, with the thick layer on each side going on for ever, and with any layer of under 8.5 Å between them as it is. No layer has free carriers. The defect has the lowest form that a search found near its site, from starts that were built by rule or proposed by learned potentials. It's named as it was built, and its bonds show what it became. Only a few of the added and near atoms have a hole. Most near ones were picked for a bond to an added atom or for the largest change of their potential in our DFT code, so they aren't typical. Each charge has the spin that a search for lower electronic states found in our DFT code, and keeps it with the hole. Of the charges that stayed at the defect, those given are up to three that HSE06 has lowest as the Fermi level crosses the gap of InAs, with the one at its top, and the neutral one of a bare O vacancy. None under −4 was tried, and those over +4 only for some impurities and added protons. The defect's own images are removed by that model too, with static permittivities, and its cell is lined up with the clean stack at the far atoms. The PAW files are As_GW, H, Hf_sv_GW, In_d, O and Si_GW. VASP's warning from BRMIX comes once, as a charged cell's run starts from neutral atoms' densities, and is harmless there. Where mixing didn't settle, a run went on by direct minimisation, and any error from FEXCP is that first try's.", "known_errors": "Against measurements, this study's HSE06 values (r²SCAN's at metals) were off on average by 0.32 eV (28.4%) in 55 shifts of atoms at interfaces or defects (with the right sign in 50 of the 51 of 0.3 eV or more), 0.33 eV (12.1%) in 16 shifts between layers (with the right sign in 16 of the 16 of 0.3 eV or more) and 0.42 eV (42% of a typical shift of 1 eV) in 38 lines counted from another element's or from a metal's Fermi level. Our marks are 25% with nine right signs in ten for each of the first two groups, and 0.5 eV for the third. By those, the first misses. Without GeO₂'s values, whose miss led us to change Ge's PAW file, the first group was 0.29 eV (26.6%) off, and the first misses. 49 more measured values have no calculated one. A measured peak's assignment to a bonding is itself often inferred, and some were measured on another shell, as Ga's and Ge's 3d. Of the shifts in the first two groups, Si's 36 were 0.20 eV (10.8%) off; O's 12 were 0.50 eV (32.1%) off; As's 2 were 0.53 eV (54%) off. As a test of the frozen core, HSE06's shifts between gas molecules were set against all-electron ΔSCF in PySCF: Si 2p was, on average over 5 shifts, 0.26 eV (12%) too large; O 1s was, on average over 15 shifts, 0.02 eV (1%) off; As 3d was, in one shift, 0.16 eV (4%) too large. In r²SCAN, a cell of twice the area moved six shifts in three clean stacks by up to 0.04 eV (4% of a shift of 1 eV), and a 4 × 4 mesh of k-points by up to 0.01. A shift between two layers includes this model's interface dipole. Its error can only be judged from the band offsets, which have the functional's own error too. Over this study's defects the size checks average 0.02, 0.03 and 0.07 eV at charges 0, ±1 and ±2 (about 9, 3 and 6% of the initial-state changes), though far-reaching forms have none. At ±3 and ±4, where few have one, the correction for the defect's images averages 0.4 eV (25%). No higher charge has one, so those are the least sure. ", "notes": ["With the defect in charge +1, the defect has rebonded, and left the site at which it was built.", "An unpaired electron splits the lines of the atoms that it lies on, and the values are of the mean.", "No value is given where it wasn't run, as r²SCAN's hole had drawn electrons into an empty level. That is so in HSE06 for Si228 in charge +1.", "No value is given where the hole pulls an empty level under the filled ones, and draws electrons into it, which sudden photoemission need not do. That is so in r²SCAN and PBEsol for Si228 in charge +1."], "conventions": "A shift is positive where the binding energy is higher, and counts from a layer's mean line in the clean stack: O 1s from that of the amorphous HfO₂ and As 3d from that of the InAs. A mean line is that of the layer's regular inner atoms, with their mean initial state and the mean screening of up to three of them. A shift's initial-state part is that of the core's Kohn–Sham level in the ground state, and its final-state part is the rest, which comes from how the hole is screened. Each binding energy is calculated as a difference from the same line in a gas, and put on an absolute scale by the measured Si 2p at 107.3 eV in SiH₄ (as given in Ozaki, arXiv:1607.05544, 2016) and O 1s at 539.9 eV in H₂O (as given in Huang, J. Chem. Theory Comput., 20, 7990, 2024). A shift uses no measured value. The valence edge of InAs is its bulk's, at the layer's middle in the clean stack, in each functional's own bands, and a crystal's includes spin–orbit coupling. Its distance from this cell's last filled level is our DFT code's, with r²SCAN's for PBEsol. A measurement from the Fermi level is higher by that level's height over the edge. An IAO charge is an atom's charge in our DFT code's intrinsic atomic orbitals, in HSE06, without the hole. Atoms keep their numbers in the clean stack. A depth counts from the plane that divides two layers, which an interface's own atoms can lie on either side of. Interface 1 is the upper cation-terminated (001) face of InAs under HfO₂. Interface 2 is the lower cation-terminated (001) face of InAs under HfO₂. Added atoms follow the last. A change is an atom's binding energy with the defect, less its own in the clean stack. Places in Å count from the defect's centre, with z across the layers.", "mean_lines_of_the_clean_stack": [{"line": "As 3d", "layer": "InAs", "inner_atoms": 24, "of_which_a_hole_counts_in_the_mean": 1, "shift_eV": "the zero", "As 3d binding energy from the valence edge of InAs, less that of gaseous AsH₃ from the vacuum, eV": {"HSE06": -8.63, "r²SCAN": -8.55, "PBEsol": -8.17}, "standard_deviation_of_their_initial_state_shifts_in_PBEsol_eV": 0.04, "slope_of_the_layer's_initial_state_shifts_along_z_in_PBEsol_eV_per_nm": 0.08, "part of the line that is screening by the other layers, in the continuum model, eV": 0.02}, {"line": "O 1s", "layer": "amorphous HfO₂", "inner_atoms": 50, "of_which_a_hole_counts_in_the_mean": 3, "shift_eV": "the zero", "O 1s binding energy from the valence edge of InAs, eV": {"HSE06": 529.81, "r²SCAN": 530.01, "PBEsol": 530.26}, "standard_deviation_of_their_initial_state_shifts_in_PBEsol_eV": 0.28, "slope_of_the_layer's_initial_state_shifts_along_z_in_PBEsol_eV_per_nm": -0.32, "part of the line that is screening by the other layers, in the continuum model, eV": -0.07}], "the_same_atoms_in_the_clean_stack": [{"atom": "O95", "place": "1.5 Å into the amorphous HfO₂ from interface 1", "bonds_angstrom": {"Hf163": 1.984, "Hf154": 2.043}, "bond_angles_degrees": [148], "iao_charge": -0.79, "O 1s shift, eV": {"HSE06": -0.75, "r²SCAN": -0.69, "PBEsol": -0.7}, "parts_of_PBEsol's_shift_eV": {"initial_state": -0.32, "final_state": -0.38}}, {"atom": "As80", "place": "1.9 Å into the InAs from interface 1", "bonds_angstrom": {"In88": 2.629, "In72": 2.662, "In83": 2.678, "In67": 2.733}, "iao_charge": -0.27, "As 3d shift, eV": {"HSE06": 0.2, "r²SCAN": 0.18, "PBEsol": 0.12}, "parts_of_PBEsol's_shift_eV": {"initial_state": 0.13, "final_state": -0.01}}], "with_the_defect": [{"charge": "+1", "net_spin_moment_mu_B": 1, "hirshfeld_spins_in_dft's_HSE06": {"As80": 0.12, "Si228": 0.47}, "Fermi levels at which our DFT code's HSE06 has it lowest of the charges that stayed at the defect, in eV over the valence edge of InAs where that layer comes nearest, in a gap of 0.25 eV": [0.0, 0.25], "place": "0.1 Å into the InAs from interface 1", "new_bonds_angstrom": {"As80–Si228": 2.42, "O91–Si228": 1.67, "O95–Si228": 1.68}, "broken_bonds_angstrom": {"In1–O193": 2.79}, "atoms_with_a_hole": [{"atom": "Si228", "which": "added", "place": "0.1 Å into the InAs from interface 1", "bonds_angstrom": {"O91": 1.667, "O95": 1.68, "As80": 2.416}, "bond_angles_degrees": [99, 103, 109], "iao_charge": 0.97}, {"atom": "O95", "which": "bonded to the added Si", "place": "1.3 Å into the amorphous HfO₂ from interface 1", "bonds_angstrom": {"Si228": 1.68, "Hf163": 2.147, "Hf154": 2.399}, "bond_angles_degrees": [90, 134, 135], "iao_charge": -0.88, "O 1s shift, eV": {"HSE06": 0.65, "r²SCAN": 0.66, "PBEsol": 0.58}, "parts_of_PBEsol's_shift_eV": {"initial_state": 0.85, "final_state": -0.27}, "change_eV": {"HSE06": 1.39, "r²SCAN": 1.35, "PBEsol": 1.28}, "parts_of_PBEsol's_change_eV": {"initial_state": 1.18, "final_state": 0.1}}, {"atom": "As80", "which": "bonded to the added Si", "place": "1.9 Å into the InAs from interface 1", "bonds_angstrom": {"Si228": 2.416, "In83": 2.673, "In72": 2.708, "In67": 2.742}, "iao_charge": -0.26, "As 3d shift, eV": {"HSE06": 0.4, "r²SCAN": 0.37, "PBEsol": 0.29}, "parts_of_PBEsol's_shift_eV": {"initial_state": 0.32, "final_state": -0.03}, "change_eV": {"HSE06": 0.21, "r²SCAN": 0.2, "PBEsol": 0.16}, "parts_of_PBEsol's_change_eV": {"initial_state": 0.18, "final_state": -0.02}}], "near_atoms_angstrom": {"Si228": [0.0, 0.0, 0.0], "O91": [1.0, 1.33, -0.04], "O95": [0.63, -0.78, 1.35], "As80": [0.57, -1.49, -1.81], "Hf154": [2.0, 1.15, 1.79], "O182": [0.05, 1.75, 2.52], "As79": [-2.29, 1.49, -1.86], "O136": [-1.69, -2.61, 1.62], "Hf163": [0.08, -2.52, 2.48], "In67": [2.12, 0.22, -3.29], "O89": [3.7, 0.13, 1.31], "In83": [1.5, -3.65, -0.53], "Hf215": [-1.44, 0.84, 3.68], "In81": [1.81, 3.56, -0.78], "O224": [-1.05, -1.35, 3.81], "O122": [-3.1, -0.22, 2.82], "O198": [-2.54, 2.27, 2.47]}, "PBEsol's initial-state changes of the near atoms' lines, with no hole, eV": {"O91 1s": 0.6, "O95 1s": 1.18, "As80 3d": 0.18, "Hf154 4f": 0.41, "O182 1s": 0.26, "As79 3d": -0.01, "O136 1s": 0.23, "Hf163 4f": 0.51, "In67 3d": 0.11, "O89 1s": 0.27, "In83 3d": 0.09, "Hf215 4f": 0.18, "In81 3d": 0.53, "O224 1s": 0.17, "O122 1s": 0.14, "O198 1s": 0.14}}], "agreement_of_the_functionals_on_the_changes": {"margin": 0.1, "all methods": {"on_each_atom's_sign": {"agree": 2, "disagree": 0}, "on_each_pair's_order": {"agree": 1, "disagree": 0}}, "r²SCAN against HSE06": {"on_each_atom's_sign": {"agree": 2, "disagree": 0}, "on_each_pair's_order": {"agree": 1, "disagree": 0}, "mean_difference": -0.025, "mean_absolute_difference_as_percent_of_the_mean_size": 3.1, "mean_absolute_difference_in_changes_between_atoms_as_percent_of_their_mean_size": 2.5}, "PBEsol against HSE06": {"on_each_atom's_sign": {"agree": 2, "disagree": 0}, "on_each_pair's_order": {"agree": 1, "disagree": 0}, "mean_difference": -0.08, "mean_absolute_difference_as_percent_of_the_mean_size": 10.0, "mean_absolute_difference_in_changes_between_atoms_as_percent_of_their_mean_size": 5.1}}, "median minutes for one hole on 32 CPUs, with each functional starting from the last one's orbitals": {"PBEsol": 9.8, "r²SCAN": 10.5, "HSE06": 55.5}, "run_times": ["single points of the ground state in VASP, in PBEsol, then r²SCAN, then HSE06, 2 runs (226 to 227 atoms): 5,226 to 6,526 s each on 32 vCPUs (AMD EPYC, Intel Xeon).", "single points with a core hole in VASP, in PBEsol, then r²SCAN, then HSE06, 8 runs (226 to 227 atoms): 3,666 to 9,290 s each on 32 vCPUs (AMD EPYC, Intel Xeon).", "single points with a core hole in VASP, in PBEsol, then r²SCAN (226 atoms): 2,847 s on 32 vCPUs (AMD EPYC)."]}